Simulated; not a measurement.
{"formula": "CsMgCo2Br8", "space_group": "P-1", "property": "relaxed structure and formation energy", "method": {"name": "r²SCAN+U+rVV10 (U = 2.3 eV on Co)", "program": "dft", "known_error": "On oxides and halides with a U in our tests, it missed measured formation enthalpies by 0.03 eV per atom and volumes by 2% on average. Its competing phases and elements may have used any of our builds. Put on one zero, their energies agreed within 0.13 meV per atom in nine of ten, but about one magnetic run in fifty ended in another state."}, "notes": ["A learned potential took the relaxation's first steps, and DFT finished it. No distortion of lower symmetry was looked for, except any that an order of spins or orbitals brings, so the crystal may be unstable against one.", "The hull is built from a list of measured and predicted phases of these elements, in the same method. Most of those were relaxed by a learned potential and then loosely by DFT, which in a few left the potential's cell as it was.", "The energies of the metals with a U, and of O₂, F₂ and Cl₂, each have a shift that is fitted to measured formation enthalpies.", "The states at the Fermi level are averaged over about 0.1 eV.", "A label such as Br1 counts that element's sites, in the structure's order.", "The formation energy is relative to bcc Cs, hcp Mg, Co's fitted energy and solid Br₂.", "Our list of phases has no other structure of this formula, so none was compared.", "r²SCAN+U+rVV10 can choose the wrong magnetic order, or give one to a crystal that really has none."], "caution": "Some of these results are doubtful; see the notes after them.", "structure": {"cell": {"a": 6.609, "b": 6.632, "c": 10.073, "alpha": 71.04, "beta": 71.58, "gamma": 60.2}, "sites": [["Cs", "1a", 0, 0, 0], ["Mg", "1h", 0.5, 0.5, 0.5], ["Co", "2i", 0.2408, 0.251, 0.2599], ["Br", "2i", 0.1262, 0.4295, 0.6616], ["Br", "2i", 0.2222, 0.8776, 0.333], ["Br", "2i", 0.3128, 0.3435, 0.0063], ["Br", "2i", 0.4316, 0.7782, 0.6668]], "relaxed_in": "r²SCAN+U+rVV10 (U = 2.3 eV on Co)", "before_relaxation": {"source": "a calculated one from the Alexandria database", "space_group": "R-3", "cell": {"a": 6.772, "c": 30.225}, "sites": [["Cs", "3a", 0, 0, 0], ["Mg", "3b", 0, 0, 0.5], ["Co", "6c", 0, 0, 0.2426], ["Br", "6c", 0, 0, 0.3198], ["Br", "18f", 0.0027, 0.3261, 0.4472]]}}, "values": {"formation_energy_eV_per_atom": -1.039, "energy_above_hull_meV_per_atom": 97, "band_gap_eV": 0.0, "states_at_fermi_level_per_eV_per_atom": 0.73, "unenhanced_sommerfeld_coefficient_mJ_per_K2_per_mol_of_atoms": 1.72, "density_g_per_cm3": 4.27, "volume_Å3_per_atom": 29.66, "magnetic_order": "antiferromagnetic", "kind_of_order_is_decided_in_this_method": false, "net_moment_μB_per_formula_unit": 0.0, "dimensions_of_bonding": 3, "is_polar": false, "nearest_neighbours_Å": {"Co–Br": 2.37, "Mg–Br": 2.66, "Cs–Br": 3.77}, "neighbours": {"Cs": "12 Br at 3.77 to 3.93 Å [CsBr₁₂ cuboctahedron]", "Mg": "6 Br (2 at 2.66 and 4 at 2.67 Å) [MgBr₆ octahedron]", "Co": "4 Br (1 at 2.37 and 3 at 2.40 Å) [CoBr₄ tetrahedron, angles 107 to 113°]", "Br1, Br2 and Br4": "1 Co at 2.40 Å, 1 Mg at 2.66 to 2.67 Å and 1 Cs at 3.77 to 3.83 Å", "Br3": "1 Co at 2.37 Å and 3 Cs (1 at 3.77, 1 at 3.78 and 1 at 3.93 Å)"}, "lowest_mixture_of_other_formulas": [{"formula": "CoBr2", "space_group": "P-3m1", "share_of_atoms": 0.5, "formation_energy_eV_per_atom": -0.679, "structure_is_from": "the Materials Project"}, {"formula": "CsMgBr3", "space_group": "P6_3/mmc", "share_of_atoms": 0.278, "formation_energy_eV_per_atom": -1.908, "structure_is_from": "the Materials Project"}, {"formula": "CsBr4", "space_group": "P2_1/c", "share_of_atoms": 0.139, "formation_energy_eV_per_atom": -0.894, "structure_is_by_analogy": true}, {"formula": "MgBr2", "space_group": "P-3m1", "share_of_atoms": 0.083, "formation_energy_eV_per_atom": -1.71, "structure_is_from": "the Materials Project"}], "energy_above_that_mixture_meV_per_atom": 97}, "notes_on_the_results": {"notes": ["The crystal's relaxation began in space group R-3 with 12 atoms in the primitive cell, and didn't keep that symmetry.", "Through its 6 Br, Mg shares corners with 6 Co. Through its 4 Br, Co shares corners with 3 Mg. That count leaves out Cs.", "The magnetic order is undecided, since the lowest states are too close to rank with confidence.", "Occupations of the d shells' natural orbitals, out of 1 for each spin, with U = 2.3 eV on Co: Co, majority 1.00 × 4, 0.99 and minority 0.98, 0.93, 0.14 × 2, 0.13.", "The electrons with a U may settle in several states, and this is the lowest that a search found in this cell.", "Its Fermi level lies about 0.1 eV below a gap of about 2.7 eV, with 2 holes between them for every 24 atoms.", "The crystal comes out as a metal with its U, which suits insulators: a U favours moments, and an order of charges or orbitals that would open a gap can be missed."]}, "run_times": {"relaxation_and_ground_state": ["The learned potential PET-OMat, first guess at the structure, which DFT may not use (12 atoms): 11 s on 4 vCPUs (Intel Xeon).", "r²SCAN+U+rVV10 single point, 6 runs (12 atoms, spin-polarised): from 23 s (49 k-points, light settings) to 98 s (32 k-points, light settings) on 4 vCPUs (Intel Xeon), summing to 4.0 min.", "r²SCAN+U+rVV10 single point, 26 runs (spin-polarised): from 7 s (24 atoms, 25 k-points, light settings) to 5.0 min (24 atoms, 128 k-points) on 16 vCPUs, summing to 16 min.", "r²SCAN+U+rVV10 search for the lowest filling of the orbitals, 2 runs (12 atoms, spin-polarised, light settings): 4.4 min (12 k-points) and 7.0 min (16 k-points) on 4 vCPUs (Intel Xeon).", "r²SCAN+U+rVV10 search for the lowest filling of the orbitals (24 atoms, 6 k-points, spin-polarised, light settings): 33 s on 16 vCPUs (Intel Xeon).", "r²SCAN+U+rVV10 relaxation, 5 runs (spin-polarised): from 20 s (12 atoms, 108 k-points, 2 steps) to 3.1 min (12 atoms, 108 k-points, 11 steps) on 16 vCPUs (Intel Xeon), summing to 8.2 min.", "r²SCAN+U+rVV10 single point (12 atoms, 81 k-points, light settings): 40 s on 4 vCPUs (Intel Xeon).", "r²SCAN+U+rVV10 single point with band energies (24 atoms, 128 k-points, bands at 224 k-points, spin-polarised): 3.9 min on 16 vCPUs (Intel Xeon).", "Together these used 8.9 vCPU-hours."]}}